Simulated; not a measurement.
{"formula": "BaPaPN4", "space_group": "P2_1/m", "property": "relaxed structure and formation energy", "method": {"name": "r²SCAN", "program": "dft", "known_error": "On compounds of Pa to Cm in our tests, with or without rVV10, it missed over 50 measured formation enthalpies by 0.07 to 0.08 eV per atom and 147 volumes by 2.2% on average. Its competing phases and elements may have used any of our builds. Put on one zero, their energies agreed within 0.13 meV per atom in nine of ten, but about one magnetic run in fifty ended in another state."}, "notes": ["A learned potential took the relaxation's first steps, and DFT finished it. No distortion of lower symmetry was looked for, except any that an order of spins or orbitals brings, so the crystal may be unstable against one.", "The values with spin–orbit coupling rest on a further run, with no atom moved. All the others leave it out. With Pa to Cm we haven't tested the coupling's effect on the formation energy against measurement, and it can differ much between functionals and between programs.", "The hull is built from a list of measured and predicted phases of these elements, in the same method. Most of those were relaxed by a learned potential and then loosely by DFT, which in a few left the potential's cell as it was.", "In our tests the cohesive energies of Th to Cm missed by up to 1 eV per atom.", "A label such as N1 counts that element's sites, in the structure's order.", "The formation energy is relative to bcc Ba, tetragonal Pa, black P (measured enthalpies usually start from red P or else from white P, which lies higher) and N₂ molecules.", "Our list of phases has no other structure of this formula, so none was compared.", "Few compounds of Pa have been made, so a missing competing phase is likelier than usual.", "Protactinium has no stable isotope, so this crystal is radioactive.", "The gap in r²SCAN is typically 20 to 30% too narrow, by our tests."], "structure": {"cell": {"a": 5.521, "b": 5.573, "c": 7.407, "beta": 107.38}, "sites": [["Ba", "2e", 0.2119, 0.25, 0.4257], ["Pa", "2e", 0.266, 0.25, 0.9518], ["P", "2e", 0.7285, 0.25, 0.8306], ["N", "2e", 0.9119, 0.25, 0.6922], ["N", "2e", 0.9228, 0.25, 0.0506], ["N", "4f", 0.4621, 0.5179, 0.1928]], "relaxed_in": "r²SCAN", "before_relaxation": {"source": "a calculated one from the Alexandria database", "space_group": "P2_1/m", "cell": {"a": 5.554, "b": 5.614, "c": 7.451, "beta": 107.15}, "sites": [["Ba", "2e", 0.2122, 0.25, 0.4248], ["Pa", "2e", 0.2669, 0.25, 0.9515], ["P", "2e", 0.731, 0.25, 0.832], ["N", "2e", 0.9141, 0.25, 0.6927], ["N", "2e", 0.9249, 0.25, 0.0513], ["N", "4f", 0.4598, 0.5182, 0.1909]]}}, "values": {"formation_energy_eV_per_atom": -1.37, "energy_above_hull_meV_per_atom": 70, "cohesive_energy_eV_per_atom": 5.79, "band_gap_eV": 2.07, "gap_is_direct": false, "least_direct_gap_eV": 2.32, "density_g_per_cm3": 6.95, "volume_Å3_per_atom": 15.54, "magnetic_order": "none", "formation_energy_with_spin_orbit_eV_per_atom": -1.382, "band_gap_with_spin_orbit_eV": 2.03, "least_direct_gap_with_spin_orbit_eV": 2.11, "dimensions_of_bonding": 3, "is_polar": false, "nearest_neighbours_Å": {"P–N": 1.64, "Pa–N": 2.23, "Ba–N": 2.76}, "neighbours": {"Ba": "8 N at 2.76 to 3.14 Å", "Pa": "8 N (6 at 2.23 to 2.46 and 2 at 2.97 Å) [1 more N at 3.48 Å]", "P": "4 N (3 at 1.64 and 1 at 1.66 Å)", "N1": "1 P at 1.64 Å, 1 Pa at 2.30 Å and 3 Ba (1 at 2.93 and 2 at 2.94 Å)", "N2": "1 P at 1.66 Å, 3 Pa (1 at 2.23 and 2 at 2.97 Å) and 1 Ba at 2.76 Å", "N3": "1 P at 1.64 Å, 2 Pa at 2.33 and 2.46 Å and 2 Ba at 2.92 and 3.14 Å"}, "shortest_distances_of_other_pairs_Å": {"Pa–P": 2.83, "Ba–P": 3.44, "Ba–Pa": 3.61, "Pa–Pa": 3.72, "Ba–Ba": 4.0}, "lowest_mixture_of_other_formulas": [{"formula": "Ba3P3N7", "space_group": "P2/c", "share_of_atoms": 0.619, "formation_energy_eV_per_atom": -1.146, "structure_is_by_analogy": true}, {"formula": "Pa7N12", "space_group": "R-3", "share_of_atoms": 0.266, "formation_energy_eV_per_atom": -1.9, "structure_is_by_analogy": true}, {"formula": "Pa16N25", "space_group": "R3", "share_of_atoms": 0.115, "formation_energy_eV_per_atom": -1.964, "structure_is_by_analogy": true}], "energy_above_that_mixture_meV_per_atom": 70}, "notes_on_the_results": {"notes": ["Through its 8 N, Ba shares faces with 2 Pa, edges with 4 Ba, 2 Pa and 3 P, and corners with 2 Ba, 4 Pa and 2 P. Through its 8 N, Pa shares faces with 2 Ba, edges with 2 Ba, 4 Pa and 4 P, and corners with 4 Ba and 2 Pa. Through its 4 N, P shares edges with 3 Ba and 4 Pa, and corners with 2 Ba.", "No moments survive from a start with parallel spins.", "The band gap is indirect, from Γ to the zone-boundary point k = (0.5, 0, −0.5). The least direct gap lies at Γ. Here k is in the reciprocal axes of the conventional cell."]}, "run_times": {"relaxation_and_ground_state": ["The learned potential PET-MAD, first guess at the structure, which DFT may not use (14 atoms): 12 s on 4 vCPUs (AMD EPYC).", "r²SCAN single point, 3 runs (14 atoms): from 5 s (30 k-points) to 14 s (180 k-points) on 4 vCPUs (AMD EPYC), summing to 29 s.", "r²SCAN relaxation (14 atoms, 48 k-points, 7 steps): 6 s on 16 vCPUs (AMD EPYC).", "r²SCAN single point with band energies (14 atoms, 48 k-points, bands at 114 k-points): 5 s on 16 vCPUs (AMD EPYC).", "r²SCAN single point with band energies, 3 runs (14 atoms, 48 k-points): from 10 s (bands at 20 k-points) to 11 s (bands at 46 k-points) on 4 vCPUs (AMD EPYC), summing to 31 s.", "r²SCAN+SOC single point with band energies (14 atoms, 30 k-points, bands at 13 k-points): 7 s on 16 vCPUs (AMD EPYC).", "Together these used 9.6 vCPU-minutes."]}}